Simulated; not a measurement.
{"formula": "CuTcBr6", "space_group": "C2/m", "property": "magnetic ground state among collinear orders", "method": {"name": "r²SCAN+rVV10", "program": "dft", "known_error": "On insulators without a U in our tests, it told rightly whether a magnet has a net moment or is an antiferromagnet in 124 of 135, missed measured ordered moments by 0.4 μB on average, and gave an order to 9 of 22 that really have none. Its competing phases and elements may have used any of our builds. Put on one zero, their energies agreed within 0.13 meV per atom in nine of ten, but about one magnetic run in fifty ended in another state."}, "notes": ["The moments are spins alone, and a site's is that within a sphere whose radius is about 0.4 of its atom's shortest bond. That holds only a third to three quarters of a 4d or 5d ion's spin.", "A label such as Br1 counts that element's sites, in the structure's order.", "r²SCAN binds monovalent Cu in halides too weakly against divalent Cu and the metal, by 0.3 to 0.5 eV for each Cu atom in our tests against measurement. So it makes the real CuCl, CuBr and CuI unstable, and halides with less Cu too stable.", "Without a U, the gap in r²SCAN+rVV10 of a compound with moments on an open d shell can be several times too narrow."], "caution": "Some of these results are doubtful; see the notes after them.", "structure": {"cell": {"a": 6.558, "b": 10.916, "c": 6.569, "beta": 113.85}, "sites": [["Cu", "2a", 0, 0, 0], ["Tc", "2d", 0, 0.5, 0.5], ["Br", "4i", 0.2759, 0, 0.7251], ["Br", "8j", 0.2392, 0.1581, 0.2419]], "relaxed_in": "r²SCAN+rVV10", "starting_structure": "a calculated one from the Alexandria database"}, "values": {"magnetic_order": "antiferromagnetic", "kind_of_order_is_decided_in_this_method": true, "net_moment_μB_per_formula_unit": 0.0, "site_moments_μB": {"Cu": [0.47, -0.47], "Tc": [2.09, -2.09], "Br1": [0.08, -0.08], "Br2": [0.09, -0.09]}, "list_of_orders": [{"order": "the ground state's order (spins opposed in half of the Cu–Tc pairs at 3.58 Å, half at 5.48 Å, half of the Cu–Cu pairs at 6.39 Å and all of the Cu–Tc pairs at 6.40 Å)", "energy_meV_per_magnetic_atom": -17.6}, {"order": "spins opposed in half of the Cu–Tc pairs at 3.58 Å, half at 5.48 Å, half of the Cu–Cu pairs at 6.39 Å and half of the Cu–Tc pairs at 6.40 Å", "energy_meV_per_magnetic_atom": -14.0}, {"order": "spins opposed in half of the Cu–Tc pairs at 3.58 Å, half at 5.48 Å, none of the Cu–Cu pairs at 6.39 Å and half of the Cu–Tc pairs at 6.40 Å", "energy_meV_per_magnetic_atom": -13.5}, {"order": "spins opposed in none of the Cu–Tc pairs at 3.58 Å, all at 5.48 Å, half of the Cu–Cu pairs at 6.39 Å and half of the Cu–Tc pairs at 6.40 Å", "energy_meV_per_magnetic_atom": -11.5}, {"order": "parallel spins", "energy_meV_per_magnetic_atom": 0}, {"order": "Cu opposed to Tc (spins opposed in all of the Cu–Tc pairs at 3.58 Å, all at 5.48 Å, none of the Cu–Cu pairs at 6.39 Å and all of the Cu–Tc pairs at 6.40 Å)", "energy_meV_per_magnetic_atom": 2.2}]}, "ground_state": {"method": "r²SCAN+rVV10", "program": "dft", "energy_above_hull_meV_per_atom": 33}, "notes_on_the_results": {"notes": ["By their coarse meshes of k-points, the list's energies can be several meV off.", "Spins are opposed in half of the Cu–Tc pairs at 3.58 Å. The spins form (120) layers 2.0 Å apart, two up and two down. The pairs that Br bridges at over 140° are Cu–Br–Tc at 5.50 Å (180°), half opposed.", "This is the lowest state found from 16 collinear starts. The list's distances and energies, per Cu or Tc atom, are from rougher runs with fewer k-points, on the structure relaxed from parallel spins. With the two compared states relaxed and with the full k-points, this state lies 18.3 meV per Cu or Tc atom below parallel spins. The list leaves out further states, from −12.8 up. In the list, the states at −11.5, 0 and +2.2 are metals."]}}